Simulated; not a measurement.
{"formula": "Hf2AgIn3", "space_group": "P4/mmm", "property": "Bader charges", "method": {"name": "r²SCAN, with Bader's analysis of the density", "program": "our DFT code", "known_error": "In our tests on over 100 crystals, our DFT code's and VASP's mean charges of an element differed by 0.01 e in the median, and by about 0.3 e at most, in perchlorates, where our DFT code's match a calculation with all the electrons."}, "notes": ["Sites are numbered by element in the order of the structure's list, and are given only where an element's atoms differ by 0.05 e or more.", "A Bader charge is not an oxidation state: in a salt it's usually smaller, and in an alloy it also counts how the atoms share the space.", "Our own script averages the atoms' charges, and gives any maximum of the density on a bond between two like atoms of a non-metal or metalloid to those atoms.", "Electrons between the atoms, as in an electride, count as an atom's unless the density has a maximum there.", "The values leave out spin–orbit coupling."], "structure": {"cell": {"a": 3.123, "c": 12.814}, "sites": [["Hf", "2g", 0, 0, 0.3283], ["Ag", "1a", 0, 0, 0], ["In", "1d", 0.5, 0.5, 0.5], ["In", "2h", 0.5, 0.5, 0.1587]], "relaxed_in": "r²SCAN", "starting_structure": "a calculated one from the Alexandria database"}, "values": {"mean_charges_e": {"Hf": 0.79, "Ag": -0.28, "In": -0.43}, "charges_of_unlike_sites_e": {"In1": -0.8, "In2": -0.25}, "mean_basin_volumes_Å3": {"Hf": 18.6, "Ag": 19.7, "In": 22.7}}, "ground_state": {"method": "r²SCAN", "program": "our DFT code", "energy_above_hull_meV_per_atom": 38, "magnetic_order": "none"}, "run_times": {"this_property": ["Our DFT code, r²SCAN single point with Bader charges (6 atoms, 676 k-points): 23 s on 4 vCPUs (Intel Xeon)."]}}